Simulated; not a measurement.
{"formula": "V2CoPt", "space_group": "P4/mmm", "property": "magnetic ordering temperature, exchange couplings and magnons", "method": {"name": "r²SCAN linear response, with a classical Monte Carlo", "program": "The DFT code and UppASD 6.0.2"}, "notes": ["The spins are turned slightly, with all the electrons free to relax, and the energy is mapped on E = −Σ J e·e over pairs of unit vectors, so a positive J favours parallel spins.", "The model leaves out anisotropy, which can hold a collinear order against a small gain.", "The Curie–Weiss temperature is much rougher than an ordering temperature, and can have the wrong sign where couplings compete.", "A coupling's neighbours are the number of such pairs that an atom of its first site has, on average.", "The values leave out spin–orbit coupling.", "The remaining notes are on the crystal's structure and ground state.", "r²SCAN puts the magnetic metals Cr, Fe and Co too low in energy beside many of their compounds, so one that has been made can seem unstable, most of all where that element is among its competing phases.", "r²SCAN can give a metal moments that are too large, or that the real one lacks, and can choose the wrong order."], "caution": "Some of these results are doubtful; see the notes after them.", "structure": {"cell": {"a": 2.678, "c": 7.264}, "sites": [["V", "2g", 0, 0, 0.2299], ["Co", "1c", 0.5, 0.5, 0], ["Pt", "1d", 0.5, 0.5, 0.5]], "relaxed_in": "r²SCAN", "starting_structure": "a calculated one from the Alexandria database"}, "values": {"neel_temperature_K": null, "mean_field_temperature_K": null, "curie_weiss_temperature_K": -165, "model_keeps_the_order": false, "magnon_bandwidth_meV": null, "mean_spins_with_what_they_induce_μB": {"V": 0.75, "Co": 1.22}, "chief_couplings": [{"pair": "V–Co", "distance_Å": 2.52, "neighbours": 2, "spins": "opposed", "J_meV": 5.7}, {"pair": "V–Co", "distance_Å": 2.52, "neighbours": 2, "spins": "parallel", "J_meV": 3.7}, {"pair": "V–Co", "distance_Å": 4.55, "neighbours": 4, "spins": "parallel", "J_meV": -1.6}, {"pair": "V–Co", "distance_Å": 4.55, "neighbours": 4, "spins": "opposed", "J_meV": -1.0}, {"pair": "V–Co", "distance_Å": 7.02, "neighbours": 4, "spins": "parallel", "J_meV": 0.5}, {"pair": "V–Co", "distance_Å": 7.02, "neighbours": 12, "spins": "67% opposed", "J_meV": 0.1}, {"pair": "V–V", "distance_Å": 2.68, "neighbours": 4, "spins": "opposed", "J_meV": -8.0}, {"pair": "V–V", "distance_Å": 3.34, "neighbours": 1, "spins": "parallel", "J_meV": -0.24}, {"pair": "V–V", "distance_Å": 3.79, "neighbours": 2, "spins": "parallel", "J_meV": -1.1}, {"pair": "V–V", "distance_Å": 3.79, "neighbours": 2, "spins": "parallel", "J_meV": -0.2}, {"pair": "V–V", "distance_Å": 4.28, "neighbours": 4, "spins": "opposed", "J_meV": -1.9}, {"pair": "V–V", "distance_Å": 5.05, "neighbours": 4, "spins": "parallel", "J_meV": 3.2}, {"pair": "Co–Co", "distance_Å": 2.68, "neighbours": 4, "spins": "opposed", "J_meV": -28.5}, {"pair": "Co–Co", "distance_Å": 3.79, "neighbours": 2, "spins": "parallel", "J_meV": -4.5}, {"pair": "Co–Co", "distance_Å": 3.79, "neighbours": 2, "spins": "parallel", "J_meV": -0.2}, {"pair": "Co–Co", "distance_Å": 7.26, "neighbours": 2, "spins": "parallel", "J_meV": 6.0}]}, "ground_state": {"method": "r²SCAN", "program": "dft", "energy_above_hull_meV_per_atom": 78, "magnetic_order": "antiferromagnetic", "kind_of_order_is_decided_in_this_method": null}, "notes_on_the_results": {"notes": ["With all its spins parallel, the crystal lies 21 meV per spin above this order in r²SCAN, which is far less than in the model. So its spins don't follow the model, and none of these values can be relied on.", "In this calculation it is a metal.", "All of one atom's couplings add up to: V +35.8, Co +123 meV. In such a sum each counts as positive where it favours this order. The model fades them out between 12 and 24 Å, and each sum is of the faded ones, though the chief couplings are given whole. Pairs that the crystal's symmetry relates have different couplings in this order, which no Heisenberg model on a rigid lattice would give. The couplings are therefore averaged, and then add up to: V +38.5, Co +128 meV. In the model, parallel spins lie 49 meV per spin above this order, with the structure held.", "Cooled in UppASD, the model ends in a spiral or canted state, 2.6 meV per spin below this order. That gain is 7.0% of the cooled state's energy. In that state the V–Co pairs at 2.52 Å that are opposed in this order have a mean cosine of +0.60, and the V–Co pairs at 2.52 Å that are parallel in this order have a mean cosine of −0.48. That is for the averaged couplings. With those that were calculated, a small turn lowers this order's energy markedly, so a canted state or another order may lie lower.", "In a classical Monte Carlo (UppASD) the cooled state orders at 325 K, against 496 K in mean field. Since that state isn't the collinear order that was calculated, neither of its temperatures is given as a value. Couplings from small turns may not hold so far from the calculated order, so they suggest only that turning some spins would lower it. Pairs with the small moments of V carry 72% of the couplings. Such moments change their size as they turn, which the model leaves out, so the temperatures are rough.", "The response is on a k-mesh of 1,000 points, with a smearing of 0.1 eV.", "A metal's distant couplings converge slowly. In our test on 142 metals of up to 16 atoms, by the force theorem, a k-mesh 1.5 times as fine, with the couplings faded out by 36 Å, changed the mean-field temperature by a median 1%. It changed those stiffnesses and magnon speeds that we would give as values by a median 3%, and one in ten by over 14%, and it reversed the order's stability against small turns in 9 of the metals.", "The remaining notes are on the crystal's structure and ground state.", "Whether the kind of order is decided isn't given, since it didn't pass our checks.", "In its magnetic order, a distortion strains the crystal by up to 0.4%, which is averaged out in the structure that is given."]}, "run_times": {"this_property": ["r²SCAN single point (8 atoms, 144 k-points, spin-polarised, light settings): 14 s on 4 vCPUs (Intel Xeon).", "r²SCAN single point with exchange couplings (8 atoms, 1,000 k-points, spin-polarised): 12 min on 16 vCPUs (Intel Xeon).", "UppASD, classical Heisenberg Monte Carlo temperature scan with the model's ground state (6 spins and 9,994 couplings per cell, supercells of some thousands of spins): 14 min on 4 vCPUs (Intel Xeon).", "Together these used 4.0 vCPU-hours."]}}